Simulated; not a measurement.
{"formula": "Zr3Ti3Au2", "space_group": "Pmm2", "property": "Mössbauer parameters", "of": {"nucleus": "197Au"}, "method": {"name": "r²SCAN", "program": "dft", "known_error": "Those of linear gold(I) were 11 to 38% too small, and those of square-planar gold(III) up to 1.9 mm/s off, most of all where the measured one is near zero. These runs use the DFT code's usual PAW data, as the ground state did."}, "notes": ["The hyperfine field rests on the calculated magnetic order, leaves out its orbital and dipolar parts, which can be as large, and isn't given as a value. It has hardly been tested at this nucleus, and may be several times off.", "Spin–orbit coupling is left out, which can move the gradients at and beside Au. In our tests it moved some heavy elements' by next to nothing, and Bi's in Bi₂Se₃ by over half.", "The gradients are those of the magnetic state, whose order, uneven filling of the orbitals or slight distortion can give a site a gradient or an asymmetry that the structure's symmetry forbids.", "The line was fitted to shifts from −1.47 to +2.45 mm/s, so one outside that range may be further off."], "caution": "The crystal's structure or ground state is in some doubt; see the notes after the results.", "structure": {"cell": {"a": 5.324, "b": 5.333, "c": 5.302}, "sites": [["Zr", "1a", 0, 0, 0], ["Zr", "2h", 0.5, 0.2523, 0.2662], ["Ti", "1a", 0, 0, 0.5072], ["Ti", "2f", 0.2452, 0.5, 0.7528], ["Au", "1b", 0, 0.5, 0.2581], ["Au", "1c", 0.5, 0, 0.7598]], "relaxed_in": "r²SCAN", "starting_structure": "a calculated one from the Open Quantum Materials Database"}, "values": {"sites": {"Au1": {"isomer_shift_mm_per_s": null, "quadrupole_splitting_mm_per_s": 0.31, "Vzz_1e21_V_per_m2": 2.89, "asymmetry": 0.26, "Vzz_axis": "along b", "contact_hyperfine_field_T": null}, "Au2": {"isomer_shift_mm_per_s": null, "quadrupole_splitting_mm_per_s": -0.17, "Vzz_1e21_V_per_m2": -1.62, "asymmetry": 0.06, "Vzz_axis": "along a", "contact_hyperfine_field_T": null}}}, "ground_state": {"method": "r²SCAN", "program": "dft", "energy_above_hull_meV_per_atom": 46, "magnetic_order": "antiferromagnetic"}, "notes_on_the_results": {"notes": ["The parameters are for atoms at rest. Velocities are for the γ ray of 77.3 keV. The splitting has the sign of eQVzz, for the ground level's tabulated quadrupole moment Q of +547 mb (Stone, IAEA, INDC(NDS)-0833, 2021). A site's number counts its element's sites in the structure's order.", "At Au1 the isomer shift comes out as +5.33 mm/s.", "At Au1 the calculation gives a contact hyperfine field of size 8.3 T.", "At Au2 the isomer shift comes out as +5.33 mm/s.", "At Au2 the calculation gives a contact hyperfine field of zero.", "By Löwdin's projections in the DFT code, Au1's d orbitals hold 9.45 electrons, and dxy + dx²−y² − (dxz + dyz)/2 − dz² is −0.01, with z along the axis of Vzz; Au2's d orbitals hold 9.45 electrons, and dxy + dx²−y² − (dxz + dyz)/2 − dz² is +0.01, with z along the axis of Vzz. These counts move charge from anions to cations, so they compare only between sites with like neighbours, and to about 0.03 electron. A positive imbalance makes Vzz more positive, but uneven p orbitals, which aren't counted, often outweigh it.", "The isomer shift is against a source in Pt, from the density at the nucleus by a straight line that is fitted to the measured shifts of 12 sites. It misses those by nearly a fifth of their range, so the shift isn't given as a value.", "The remaining notes are on the crystal's structure and ground state.", "DFT often gives a metal weak moments that the real one lacks, so this one's may not be real."]}, "run_times": {"this_property": ["r²SCAN single point with electric field gradients (16 atoms, 576 k-points, spin-polarised): 6.0 min on 16 vCPUs (Intel Xeon).", "r²SCAN single point with electric field gradients on a coarser k-mesh as a check (16 atoms, 300 k-points, spin-polarised): 4.0 min on 16 vCPUs (Intel Xeon).", "r²SCAN single point (16 atoms, 384 k-points, spin-polarised): 2.0 min on 16 vCPUs (AMD EPYC).", "Together these used 3.2 vCPU-hours."]}}